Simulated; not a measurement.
{"formula": "Cs2Cd2Te2Se", "space_group": "C2/m", "property": "Bader charges", "method": {"name": "r²SCAN+rVV10, with Bader's analysis of the density", "program": "our DFT code", "known_error": "In our tests on over 100 crystals, our DFT code's and VASP's mean charges of an element differed by 0.01 e in the median, and by about 0.3 e at most, in perchlorates, where our DFT code's match a calculation with all the electrons."}, "notes": ["A Bader charge is not an oxidation state: in a salt it's usually smaller, and in an alloy it also counts how the atoms share the space.", "Our own script averages the atoms' charges, and gives any maximum of the density on a bond between two like atoms of a non-metal or metalloid to those atoms.", "The values leave out spin–orbit coupling.", "The remaining notes are on the crystal's structure and ground state.", "The gap in r²SCAN+rVV10 is typically 20 to 30% too narrow, by our tests.", "With spin–orbit coupling a gap in r²SCAN+rVV10 is usually too narrow, so it needn't be nearer the real one than the gap without."], "values": {"mean_charges_e": {"Cs": 0.78, "Cd": 0.64, "Te": -0.87, "Se": -1.11}, "mean_basin_volumes_Å3": {"Cs": 40.5, "Cd": 23.1, "Te": 49.9, "Se": 38.4}}, "structure": {"cell": {"a": 14.918, "b": 4.662, "c": 9.067, "beta": 121.89}, "sites": [["Cs", "4i", 0.4413, 0, 0.6735], ["Cd", "4i", 0.1927, 0, 0.0727], ["Te", "4i", 0.1877, 0, 0.7435], ["Se", "2a", 0, 0, 0]], "relaxed_in": "r²SCAN+rVV10", "starting_structure": "a calculated one from the Alexandria database"}, "ground_state": {"method": "r²SCAN+rVV10", "program": "our DFT code", "energy_above_hull_meV_per_atom": 25, "magnetic_order": "none"}, "run_times": {"this_property": ["Our DFT code, r²SCAN+rVV10 single point with Bader charges (7 atoms, 144 k-points): 48 s on 4 vCPUs (Intel Xeon)."]}}